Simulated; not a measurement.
{"formula": "Cs4NaPu3Br12", "space_group": "C2/m", "property": "magnetic ground state among collinear orders", "method": {"name": "r²SCAN+U (U = 1 eV on Pu)", "program": "dft", "known_error": "Our tests don't give its error for the magnetic order of a compound of Np or Pu, and it can choose the wrong order, or give one to a crystal that really has none."}, "notes": ["The moments are spins alone, and a site's is that within a sphere whose radius is about 0.4 of its atom's shortest bond.", "A label such as Pu2 counts that element's sites, in the structure's order.", "The values with spin–orbit coupling rest on a further run, with no atom moved and the spins started along c. All the others leave it out. A small change in an actinide's spin doesn't show that the coupling matters little.", "The polarisation is averaged over about 0.1 eV.", "In our tests, r²SCAN+U put plutonium's dihalides, Pu₂Cl₅ and Pu₂Br₅ 40 to 110 meV per atom below mixtures of the metal and the trihalide. That is doubtful, since a study of the phase diagram of Pu and PuCl₃ found no lower chloride (Los Alamos report LADC-5728).", "The moments on plutonium are the spins alone, without the orbital moment, which opposes the spin and is usually as large or larger. The real moments on plutonium, and their order, may be quite different, and in many such metals they vanish. With five 5f electrons plutonium's real moment is about 1 μB at most, and with six it is zero, so a larger spin here doesn't mean a larger real moment."], "caution": "Some of these results are doubtful; see the notes after them.", "structure": {"cell": {"a": 11.602, "b": 16.618, "c": 10.089, "beta": 124.93}, "sites": [["Cs", "2a", 0, 0, 0], ["Cs", "2b", 0, 0.5, 0], ["Cs", "4f", 0.25, 0.25, 0.5], ["Na", "2c", 0, 0, 0.5], ["Pu", "2d", 0, 0.5, 0.5], ["Pu", "4e", 0.25, 0.25, 0], ["Br", "4g", 0, 0.2163, 0], ["Br", "4i", 0.2212, 0, 0.4388], ["Br", "8j", 0.0867, 0.3727, 0.7458], ["Br", "8j", 0.1604, 0.1272, 0.7503]], "relaxed_in": "r²SCAN+U (U = 1 eV on Pu)", "starting_structure": "a calculated one from the Alexandria database"}, "values": {"magnetic_order": "ferromagnetic", "kind_of_order_is_decided_in_this_method": true, "net_moment_μB_per_formula_unit": 17.0, "magnetisation_T": 0.25, "site_moments_μB": {"Pu2": 5.32, "Pu1": 5.32}, "spin_polarisation_at_fermi_level_percent": 100, "whole_band_gap_of_the_insulating_spin_eV": 5.04, "with_spin_orbit": {"sizes_of_spin_moments_μB": {"Pu": 5.16}, "net_spin_moment_μB_per_formula_unit": 16.6}, "without_it_on_the_same_k_points": {"sizes_of_spin_moments_μB": {"Pu": 5.32}, "net_spin_moment_μB_per_formula_unit": 17.0}, "list_of_orders_from_another_structure_or_filling": [{"order": "parallel spins", "energy_meV_per_magnetic_atom": 0}, {"order": "spins opposed in half of the Pu–Pu pairs at 5.86 Å", "energy_meV_per_magnetic_atom": 15.4}, {"order": "spins opposed in 2/3 of the Pu–Pu pairs at 5.86 Å", "energy_meV_per_magnetic_atom": 20}, {"order": "spins opposed in all of the Pu–Pu pairs at 5.86 Å", "energy_meV_per_magnetic_atom": 35}]}, "ground_state": {"method": "r²SCAN+U", "program": "dft", "energy_above_hull_meV_per_atom": 0}, "notes_on_the_results": {"notes": ["By their coarse meshes of k-points, the list's energies can be several meV off.", "The runs in the list of orders had another structure, spin state or filling of the orbitals than the ground state, so their energies don't measure the coupling of its spins.", "The crystal's relaxation moved far from the starting structure.", "The crystal's relaxation began in space group Im-3m with 20 atoms in the primitive cell, and didn't keep that symmetry.", "The lowest calculated mixture of competing phases rests on the fitted energy of Pu, with which that metal's compounds can be off by 1 eV for each of its atoms. Alloys and other metal-rich compounds of Pu are left out in r²SCAN+U, and one of them might lower the mixture.", "The pairs that Br bridges at over 140° are Pu–Br–Pu at 5.80 Å (158°) and 5.86 Å (164°).", "This is the lowest state found from four collinear starts. The list's distances and energies, per Pu, are from rougher runs with fewer k-points, on the structure to which parallel spins first relaxed. With the two compared states relaxed and with the full k-points, the best other state (spins opposed in 2/3 of the pairs at 5.86 Å) lies 14.1 meV per Pu higher.", "Parallel spins gain 44 meV per Pu by a distortion that changes the crystal's symmetry, to which an opposed order led, and the comparison allows for that. Much of that gain may come from another filling of the f orbitals, and not from the atoms' moves.", "The electrons with a U may settle in several states, and this is the lowest that a search found in this cell. The orbitals with a U have less symmetry than the starting structure, and the atoms were free to follow. An order of f orbitals can distort a crystal far more here than it really does.", "The ground state's Fermi level lies about 0.2 eV above a gap of about 0.6 eV, with 2 electrons between them for every 20 atoms, and about 0.1 eV below a gap of about 0.9 eV, with 1 hole between them for every 20 atoms. It is a half-metal, with its gap in the minority spin.", "The crystal comes out as a metal with its U, which suits insulators: a U favours moments, and an order of charges or orbitals that would open a gap can be missed."]}}